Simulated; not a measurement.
{"formula": "Pd2Ag3Au2", "space_group": "C2/m", "property": "orbital make-up of the electronic states", "method": {"name": "r²SCAN, with Löwdin's projections of the states", "program": "our DFT code", "known_error": "In our tests on 61 crystals, our DFT code and VASP agreed within 0.05 eV on a centre and 1 point on a share nine times in ten, but another choice of orbitals often changes a share by 10 to 60% of itself, and typically moves a centre by 0.1 eV, or by 0.3 for an early metal's d and 0.7 for a metal's p."}, "notes": ["Our DFT code projects the states on free atoms' orbitals, made orthogonal by Löwdin's method, and our own script averages over energy, so counts and shares are approximate.", "A shell's centre is the mean energy of the middle 80% of its filled states, over all its element's atoms, and its marks are the means around their 10% and 90% points. Its count includes its share of the bonds, so a formally empty shell has one too.", "Energies are from the Fermi level, and states are counted down to −12 eV. A shell may have gaps between its marks, so its centre is a mean and needn't be a level. Weight in a distant band can pull a mark far out, and the centre too.", "Densities of states are of both spins, and are converged to about 5%, except beside narrow peaks and in dips. Those at the Fermi level are averaged over about 0.1 eV, so beside a steep edge they take in its tail.", "These states are calculated without spin–orbit coupling, which would split Au 5d."], "caution": "Some of these results are doubtful; see the notes after them.", "structure": {"cell": {"a": 9.015, "b": 4.074, "c": 6.389, "beta": 98.43}, "sites": [["Pd", "4i", 0.286, 0, 0.8596], ["Ag", "2a", 0, 0, 0], ["Ag", "4i", 0.1437, 0, 0.4283], ["Au", "4i", 0.4268, 0, 0.2814]], "relaxed_in": "r²SCAN", "starting_structure": "a calculated one from the Alexandria database"}, "values": {"filled_shells": {"Pd 4d": {"electrons_per_atom": 9.5, "centre_eV": -2.13, "lower_mark_eV": -4.7, "upper_mark_eV": -0.9}, "Ag 4d": {"electrons_per_atom": 9.9, "centre_eV": -4.52, "lower_mark_eV": -6.0, "upper_mark_eV": -2.7}, "Au 5d": {"electrons_per_atom": 9.8, "centre_eV": -4.21, "lower_mark_eV": -5.9, "upper_mark_eV": -2.1}}, "states_at_the_fermi_level_per_eV_per_atom": 0.29, "mean_states_per_eV_per_atom_in_ranges_from_the_fermi_level": {"−1.5 to 0 eV": 0.95, "−0.3 to 0 eV": 0.26, "0 to 0.3 eV": 0.29, "0 to 1.5 eV": 0.27}, "shares_at_the_fermi_level_percent": {"Pd 4d": 32, "Au 5d": 7, "Ag 4d": 7, "the rest": 53}, "states_at_the_fermi_level_per_eV_per_atom_of_its_element": {"Pd 4d": 0.32, "Ag 4d": 0.047, "Au 5d": 0.074}}, "ground_state": {"method": "r²SCAN", "program": "our DFT code", "energy_above_hull_meV_per_atom": 3, "magnetic_order": "none"}, "notes_on_the_results": {"notes": ["Within 1.5 eV of the Fermi level the density of states, per eV and atom and averaged over about 0.1 eV, is highest (1.99) at −1.20 eV. It stays above half of that from −2.68 to −0.83 eV, which reaches beyond those 1.5 eV. Within 1.5 eV of the Fermi level it is lowest (0.23) at −0.35 eV.", "The rest of the states lies in shells that aren't named, such as most elements' outer s, or in no orbital, as between the atoms. At the Fermi level it is so large that the named shells are a poor description. Most metals' empty p shells aren't projected on, so their neighbours' counts and shares take in part of that weight."]}, "run_times": {"this_property": ["Our DFT code, r²SCAN single point with density of states (7 atoms, 600 k-points, 3,564-point k-mesh for the density of states): 39 s on 16 vCPUs (AMD EPYC)."]}}